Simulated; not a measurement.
{"formula": "ScCo2B4", "space_group": "Immm", "property": "Bader charges", "method": {"name": "r²SCAN, with Bader's analysis of the density", "program": "our DFT code", "known_error": "In our tests on over 100 crystals, our DFT code's and VASP's mean charges of an element differed by 0.01 e in the median, and by about 0.3 e at most, in perchlorates, where our DFT code's match a calculation with all the electrons."}, "notes": ["Sites are numbered by element in the order of the structure's list, and are given only where an element's atoms differ by 0.05 e or more.", "A Bader charge is not an oxidation state: in a salt it's usually smaller, and in an alloy it also counts how the atoms share the space.", "Our own script averages the atoms' charges, and gives any maximum of the density on a bond between two like atoms of a non-metal or metalloid to those atoms.", "Electrons between the atoms, as in an electride, count as an atom's unless the density has a maximum there.", "The remaining notes are on the crystal's structure and ground state.", "r²SCAN puts the magnetic metals Cr, Fe and Co too low in energy beside many of their compounds, so one that has been made can seem unstable, most of all where that element is among its competing phases."], "caution": "The crystal's structure or ground state is in some doubt; see the notes after the results.", "structure": {"cell": {"a": 3.002, "b": 3.23, "c": 12.495}, "sites": [["Sc", "2a", 0, 0, 0], ["Co", "4j", 0.5, 0, 0.188], ["B", "4i", 0, 0, 0.4224], ["B", "4j", 0.5, 0, 0.3499]], "relaxed_in": "r²SCAN", "starting_structure": "a calculated one from the Alexandria database"}, "values": {"mean_charges_e": {"Sc": 1.57, "Co": 0.27, "B": -0.53}, "charges_of_unlike_sites_e": {"B1": -0.69, "B2": -0.37}, "mean_basin_volumes_Å3": {"Sc": 8.3, "Co": 9.9, "B": 8.1}}, "ground_state": {"method": "r²SCAN", "program": "our DFT code", "energy_above_hull_meV_per_atom": 108, "magnetic_order": "antiferromagnetic"}, "notes_on_the_results": {"notes": ["The remaining notes are on the crystal's structure and ground state.", "DFT often gives a metal weak moments that the real one lacks, so this one's may not be real.", "Against the structure on which the magnetic orders were first compared, the lowest one's relaxation strains the crystal by up to 1.2%."]}, "run_times": {"this_property": ["Our DFT code, r²SCAN single point with Bader charges (14 atoms, 800 k-points, spin-polarised): 27 s on 16 vCPUs (AMD EPYC)."]}}